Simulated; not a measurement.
{"material": "amorphous SiO₂/largely crystalline HfO₂ with an oxide layer of 75% Y and 25% Tl", "family": "dipole layers between amorphous silica and largely crystalline hafnia", "design": {"dopant": "Tl", "codopant": "Y", "share": 75}, "added_cations_1e14_per_cm2": {"Tl": 1.81, "Y": 5.44}, "method": "Learned potentials made this structure. NEP89 quenched the two films, and PET-MAD relaxed them, and then, with every mass set to 25 u, melted the middle of the stack at 5000 K, held it at 3200 K for 4.5 ps, cooled it to 1400 K in 9 ps and then to 100 K, and relaxed it. r²SCAN at 500 eV (PAW, Γ point, dipole correction) then relaxed it for up to 12 steps, towards 0.12 eV/Å. Atoms tagged 0 stayed where the potentials put them, and those tagged 2 moved as one body. The undoped stacks' and crystalline oxides' values were calculated beforehand in the DFT code, with the same PAW files. A threshold shift is the vacuum step of a blank, which is the same stack with a layer of HfO₂, less this stack's.", "check_against_measurements": "This method missed its check: for six elements, differences between mean shifts were 0.32 V off, where 0.25 was allowed and predicting no change gives 0.44. That supports a large change's direction, and not its size. The other quantities are unchecked. No measured shift was compared for Tl. Measured with Y alone, in other stacks: −0.14 V for 0.1 nm of its oxide, and −0.22 V for 0.7 nm (Zheng et al., IEEE Transactions on Electron Devices, 2022).", "limits": "There is no silicon channel, gate metal or fixed charge, and the layer was put at the interface by hand. The potentials have no explicit long-range electrostatics. PET-MAD's energies favour large dipoles more than r²SCAN's do, so it probably exaggerates differences between layers. The slab's free faces can set its gap. The melt's height is fixed by an assumed volume for each oxide, which the added thickness mostly repeats.", "note": "This is one small glass. Its step scatters from glass to glass by 0.6 to 1.2 V, depending on the layer, so only the mean of many is a prediction. A state's shares are as the DFT code divides it among the atoms, and another division would give other shares.", "zero_of_the_shifts": "The blank only adds HfO₂ to HfO₂, which should shift nothing, yet its vacuum step lies 0.26 ± 0.05 V from that of the stack with no layer, for an unknown cause. So the zero of these shifts is unsure by about that much, and those from the blank were mostly more negative than the measured ones.", "threshold_shift_of_all_cells_V": {"mean": -0.614, "standard_error": 0.071, "cells": 126, "mean_from_the_stack_with_no_layer": -0.345}, "r2SCAN": {"vacuum_step_hafnia_less_silica_eV": 1.486, "slab_gap_eV": 2.946, "highest_filled_state_shares": {"Si": 0.0, "O": 0.96, "Hf": 0.04, "Y": 0.0, "Tl": 0.0}, "lowest_empty_state_shares": {"Si": 0.06, "O": 0.42, "Hf": 0.0, "Y": 0.04, "Tl": 0.47}, "threshold_shift_V": -1.882, "largest_force_left_eV_per_angstrom": 0.095, "dopants": {"Tl": {"effective_coordination_number": 7.33, "oxygen_bond_angstrom": 3.014, "share_of_its_oxygens_on_Si": 0.84, "share_of_its_oxygens_on_Hf": 0.26}, "Y": {"effective_coordination_number": 5.36, "oxygen_bond_angstrom": 2.271, "share_of_its_oxygens_on_Si": 0.62, "share_of_its_oxygens_on_Hf": 0.38}}, "Si_O_Si_bridges": 40, "oxygens_on_one_Si": 16, "O_O_bonds": 0}, "structure_from_the_learned_potentials": {"cell_angstrom": [10.5, 10.5, 30.0], "elements": "Si O O Si Si Si Si O O Si Si O Si O O O O O O Si O O Si O O O O Si O Si O Si O O O O O O Si O O O Si O Si O Si Si O Si O Si Si O O Si O O O O O O O Si O Si O O O O O O O O O O Hf O O O O O O Hf Hf O Hf Hf Hf Hf O Hf O O Hf Hf Hf O O O O O O Hf Hf O O O O O O O Hf O O Hf O O O O O Hf O Hf O O O O O O O Hf O Hf O Hf Hf O O O Hf O Hf Hf Y O Y Y O O Tl O O Y O Y O O O Y O Tl", "tags": "111001111100101010001101100110101000101010111000011100101001101101110101111211211211111112111211211121221121112122111221211122121221121121112211111111111111111111", "positions_angstrom": [[0.107, 3.033, 12.766], [3.622, 2.173, 10.36], [3.312, 8.791, 11.899], [3.596, 3.694, 6.599], [5.059, 10.08, 8.419], [10.051, 7.829, 16.734], [3.246, 5.659, 16.607], [9.2, 3.771, 13.277], [8.873, 10.007, 12.186], [2.073, 9.745, 12.517], [6.963, 6.134, 8.186], [6.933, 4.547, 8.477], [10.042, 0.159, 11.307], [4.485, 0.013, 5.208], [6.131, 8.734, 11.414], [4.47, 0.942, 7.722], [2.57, 0.79, 12.377], [0.477, 1.61, 7.866], [4.698, 9.013, 7.271], [1.615, 8.083, 7.057], [3.719, 6.972, 15.784], [10.355, 5.796, 9.344], [4.222, 6.594, 6.551], [5.788, 6.413, 11.997], [8.974, 3.767, 10.097], [10.227, 4.294, 7.208], [6.672, 10.283, 8.585], [4.668, 9.396, 11.234], [4.478, 4.602, 10.785], [5.058, 1.201, 6.205], [7.589, 1.67, 13.03], [3.952, 9.093, 5.807], [9.907, 0.125, 9.684], [4.401, 7.62, 5.271], [2.312, 8.982, 5.848], [0.42, 6.954, 6.985], [1.558, 9.295, 13.952], [8.428, 6.353, 7.483], [4.542, 3.343, 9.688], [5.656, 6.439, 7.294], [0.799, 9.586, 11.518], [4.059, 3.789, 8.146], [3.877, 1.601, 11.876], [4.49, 2.658, 12.865], [7.521, 3.36, 9.393], [4.502, 2.638, 5.754], [7.608, 0.792, 7.686], [0.862, 3.185, 7.683], [8.03, 2.126, 8.558], [6.896, 7.268, 11.142], [10.383, 1.664, 11.886], [0.044, 4.315, 10.08], [9.959, 5.845, 7.724], [2.048, 3.235, 6.582], [8.37, 7.086, 11.673], [10.395, 0.1, 8.119], [6.788, 6.991, 9.544], [1.39, 3.783, 9.109], [3.802, 5.15, 5.95], [4.27, 9.53, 9.685], [2.947, 4.274, 15.75], [8.996, 0.065, 7.257], [9.755, 7.155, 15.267], [5.356, 4.8, 12.225], [0.916, 9.347, 7.858], [7.616, 3.226, 13.273], [6.068, 2.786, 9.908], [4.756, 9.126, 14.308], [6.688, 1.162, 6.37], [0.612, 4.154, 11.602], [2.917, 7.122, 7.466], [2.043, 5.982, 17.656], [1.095, 8.289, 16.781], [1.248, 3.88, 20.197], [8.84, 9.949, 20.128], [6.748, 0.317, 24.792], [6.526, 5.376, 17.518], [9.193, 9.13, 17.407], [8.678, 6.093, 23.152], [0.882, 6.646, 19.891], [6.678, 6.919, 18.719], [9.942, 4.053, 22.41], [3.152, 1.412, 15.532], [9.922, 0.354, 18.646], [0.392, 5.06, 18.692], [9.602, 2.025, 19.821], [1.744, 2.65, 16.244], [5.053, 6.683, 20.233], [0.237, 2.466, 21.436], [5.275, 5.893, 23.661], [9.258, 4.734, 19.876], [5.555, 2.454, 21.956], [6.269, 6.141, 21.907], [3.588, 9.484, 23.62], [5.748, 10.341, 20.112], [10.353, 5.984, 21.715], [7.614, 7.671, 22.445], [0.79, 9.407, 19.506], [9.571, 6.704, 17.84], [6.811, 4.068, 12.119], [6.66, 4.894, 24.635], [2.836, 2.724, 18.059], [0.38, 7.594, 22.916], [5.508, 9.936, 23.601], [2.018, 7.963, 18.652], [6.525, 8.481, 20.716], [7.422, 2.76, 22.702], [6.524, 1.922, 20.007], [6.715, 9.736, 18.404], [3.923, 7.67, 18.981], [2.0, 2.556, 22.536], [7.453, 8.442, 14.057], [2.752, 0.628, 22.364], [6.073, 7.964, 23.772], [3.812, 10.339, 20.721], [8.112, 8.271, 19.125], [3.978, 2.491, 20.654], [6.393, 0.349, 21.984], [4.634, 4.18, 22.638], [6.162, 0.873, 15.402], [3.521, 6.624, 24.163], [2.856, 4.179, 21.529], [3.91, 4.985, 20.01], [2.68, 0.774, 18.933], [8.556, 9.35, 23.063], [9.9, 0.885, 22.507], [5.801, 2.952, 17.196], [8.912, 2.48, 24.741], [0.928, 1.121, 17.528], [1.848, 5.719, 22.129], [4.468, 1.37, 23.188], [8.062, 3.216, 19.179], [4.737, 0.993, 18.539], [8.19, 1.009, 23.622], [2.934, 9.694, 17.804], [10.175, 9.384, 21.765], [8.314, 4.136, 23.837], [1.508, 1.051, 20.592], [3.851, 7.458, 21.59], [8.328, 1.471, 17.718], [2.471, 7.752, 22.919], [1.466, 9.683, 22.668], [6.418, 0.99, 17.3], [4.628, 3.309, 18.88], [3.034, 9.44, 15.619], [6.368, 4.403, 19.432], [5.586, 7.11, 14.424], [4.818, 2.978, 15.031], [4.533, 5.116, 17.489], [4.8, 5.012, 13.716], [2.626, 6.518, 10.302], [8.167, 4.231, 17.448], [0.245, 4.04, 16.858], [9.346, 8.152, 13.247], [5.007, 0.379, 11.796], [6.541, 10.29, 13.516], [9.079, 7.577, 20.914], [7.046, 6.149, 15.796], [0.872, 2.8, 14.156], [9.002, 4.92, 15.597], [7.169, 3.645, 14.756], [9.299, 0.908, 15.069]]}, "structure_after_r2SCAN": {"cell_angstrom": [10.5, 10.5, 30.0], "elements": "Si O O Si Si Si Si O O Si Si O Si O O O O O O Si O O Si O O O O Si O Si O Si O O O O O O Si O O O Si O Si O Si Si O Si O Si Si O O Si O O O O O O O Si O Si O O O O O O O O O O Hf O O O O O O Hf Hf O Hf Hf Hf Hf O Hf O O Hf Hf Hf O O O O O O Hf Hf O O O O O O O Hf O O Hf O O O O O Hf O Hf O O O O O O O Hf O Hf O Hf Hf O O O Hf O Hf Hf Y O Y Y O O Tl O O Y O Y O O O Y O Tl", "tags": "111001111100101010001101100110101000101010111000011100101001101101110101111211211211111112111211211121221121112122111221211122121221121121112211111111111111111111", "positions_angstrom": [[0.177, 3.138, 12.684], [3.603, 2.251, 10.338], [3.339, 8.888, 11.886], [3.596, 3.694, 6.599], [5.059, 10.08, 8.419], [10.16, 7.985, 16.603], [3.331, 5.827, 16.436], [9.275, 3.894, 13.144], [8.972, 10.135, 12.175], [2.12, 9.876, 12.476], [6.963, 6.134, 8.186], [6.933, 4.547, 8.477], [10.112, 0.273, 11.263], [4.485, 0.013, 5.208], [6.187, 8.841, 11.357], [4.47, 0.942, 7.722], [2.656, 0.911, 12.41], [0.477, 1.61, 7.866], [4.698, 9.013, 7.271], [1.615, 8.083, 7.057], [3.79, 7.151, 15.62], [10.37, 5.822, 9.327], [4.222, 6.594, 6.551], [5.752, 6.531, 11.884], [9.007, 3.78, 10.068], [10.227, 4.294, 7.208], [6.672, 10.283, 8.585], [4.706, 9.483, 11.242], [4.516, 4.687, 10.708], [5.058, 1.201, 6.205], [7.642, 1.827, 12.758], [3.952, 9.093, 5.807], [9.883, 0.151, 9.66], [4.401, 7.62, 5.271], [2.312, 8.982, 5.848], [0.42, 6.954, 6.985], [1.565, 9.422, 13.888], [8.428, 6.353, 7.483], [4.56, 3.385, 9.674], [5.656, 6.439, 7.294], [0.908, 9.752, 11.408], [4.059, 3.789, 8.146], [3.938, 1.713, 11.848], [4.604, 2.83, 12.741], [7.532, 3.365, 9.406], [4.502, 2.638, 5.754], [7.608, 0.792, 7.686], [0.862, 3.185, 7.683], [8.03, 2.126, 8.558], [6.913, 7.36, 11.086], [10.474, 1.796, 11.758], [0.065, 4.346, 10.052], [9.959, 5.845, 7.724], [2.048, 3.235, 6.582], [8.38, 7.173, 11.631], [10.395, 0.1, 8.119], [6.809, 7.056, 9.494], [1.39, 3.783, 9.109], [3.802, 5.15, 5.95], [4.281, 9.545, 9.688], [2.995, 4.46, 15.576], [8.996, 0.065, 7.257], [9.862, 7.292, 15.143], [5.395, 4.894, 12.152], [0.916, 9.347, 7.858], [7.692, 3.354, 13.113], [6.069, 2.792, 9.901], [4.823, 9.325, 14.13], [6.688, 1.162, 6.37], [0.69, 4.275, 11.55], [2.917, 7.122, 7.466], [2.151, 6.142, 17.507], [1.205, 8.433, 16.649], [1.345, 4.069, 20.028], [8.937, 10.135, 19.955], [6.841, 0.508, 24.613], [6.631, 5.564, 17.342], [9.307, 9.304, 17.23], [8.771, 6.284, 22.973], [0.982, 6.819, 19.713], [6.788, 7.115, 18.518], [10.035, 4.244, 22.232], [3.273, 1.589, 15.381], [10.05, 0.538, 18.522], [0.497, 5.233, 18.543], [9.708, 2.21, 19.644], [1.842, 2.819, 16.11], [5.163, 6.87, 20.048], [0.33, 2.658, 21.279], [5.369, 6.084, 23.482], [9.348, 4.897, 19.708], [5.642, 2.656, 21.797], [6.356, 6.333, 21.717], [3.682, 9.675, 23.441], [5.849, 10.526, 19.945], [10.445, 6.174, 21.558], [7.708, 7.862, 22.267], [0.911, 9.589, 19.353], [9.655, 6.866, 17.693], [6.89, 4.255, 11.983], [6.753, 5.085, 24.457], [2.95, 2.905, 17.896], [0.473, 7.785, 22.737], [5.601, 10.126, 23.422], [2.14, 8.125, 18.506], [6.62, 8.666, 20.531], [7.515, 2.95, 22.523], [6.62, 2.129, 19.831], [6.828, 9.92, 18.236], [4.057, 7.824, 18.743], [2.093, 2.747, 22.358], [7.506, 8.599, 13.986], [2.845, 0.819, 22.185], [6.167, 8.155, 23.593], [3.91, 10.529, 20.536], [8.21, 8.448, 18.955], [4.069, 2.667, 20.485], [6.486, 0.54, 21.806], [4.727, 4.371, 22.46], [6.3, 1.04, 15.252], [3.615, 6.816, 23.985], [2.948, 4.374, 21.356], [4.021, 5.165, 19.832], [2.804, 0.952, 18.786], [8.65, 9.541, 22.884], [9.994, 1.076, 22.328], [5.93, 3.112, 17.047], [9.006, 2.671, 24.562], [1.037, 1.29, 17.347], [1.942, 5.91, 21.95], [4.562, 1.562, 23.009], [8.161, 3.401, 19.009], [4.853, 1.167, 18.37], [8.283, 1.2, 23.443], [3.039, 9.874, 17.654], [10.274, 9.57, 21.606], [8.407, 4.327, 23.658], [1.597, 1.248, 20.407], [3.918, 7.661, 21.365], [8.45, 1.633, 17.541], [2.565, 7.943, 22.74], [1.56, 9.874, 22.489], [6.532, 1.158, 17.152], [4.738, 3.49, 18.724], [3.114, 9.639, 15.496], [6.47, 4.607, 19.24], [5.645, 7.291, 14.319], [4.919, 3.163, 14.952], [4.646, 5.261, 17.258], [4.883, 5.144, 13.649], [2.654, 6.561, 10.453], [8.259, 4.398, 17.273], [0.337, 4.198, 16.695], [9.376, 8.261, 13.194], [5.054, 0.494, 11.711], [6.655, 10.463, 13.394], [9.172, 7.76, 20.738], [7.146, 6.274, 15.595], [0.936, 2.909, 14.066], [9.104, 5.061, 15.446], [7.255, 3.742, 14.604], [9.378, 1.078, 15.098]]}, "run_times": ["melt and quench of 2 cells with the learned potential PET-MAD, 64 runs (162 atoms): 1,993 to 5,493 s each on 4 vCPUs (AMD EPYC, Intel Xeon).", "r²SCAN relaxation, 126 runs (162 atoms): 98 to 1,571 s each on 16 vCPUs (AMD EPYC, Intel Xeon).", "HSE06 single point, 3 runs (162 atoms): 834 to 1,563 s each on 16 vCPUs (Intel Xeon)."]}